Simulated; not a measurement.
{"material": "amorphous SiO₂/largely crystalline HfO₂ with an oxide layer of 50% Nb and 50% P", "family": "dipole layers between amorphous silica and largely crystalline hafnia", "design": {"dopant": "P", "codopant": "Nb", "share": 50}, "added_cations_1e14_per_cm2": {"Nb": 3.63, "P": 3.63}, "method": "Learned potentials made this structure. NEP89 quenched the two films, and PET-MAD relaxed them, and then, with every mass set to 25 u, melted the middle of the stack at 5000 K, held it at 3200 K for 4.5 ps, cooled it to 1400 K in 9 ps and then to 100 K, and relaxed it. r²SCAN at 500 eV (PAW, Γ point, dipole correction) then relaxed it for up to 12 steps, towards 0.12 eV/Å. Atoms tagged 0 stayed where the potentials put them, and those tagged 2 moved as one body. The undoped stacks' and crystalline oxides' values were calculated beforehand in the DFT code, with the same PAW files. A threshold shift is the vacuum step of a blank, which is the same stack with a layer of HfO₂, less this stack's. In trials with P alone, no chain of bonds joined the silica to the hafnia in 3 of 16 cells. The shift of such a cell is that of two separate faces with the oxide between them, and not of a bonded gate stack.", "check_against_measurements": "This method missed its check: for six elements, differences between mean shifts were 0.32 V off, where 0.25 was allowed and predicting no change gives 0.44. That supports a large change's direction, and not its size. The other quantities are unchecked. No measured shift was compared for Nb. No measured shift was compared for P.", "limits": "There is no silicon channel, gate metal or fixed charge, and the layer was put at the interface by hand. The potentials have no explicit long-range electrostatics. PET-MAD's energies favour large dipoles more than r²SCAN's do, so it probably exaggerates differences between layers. The slab's free faces can set its gap. The melt's height is fixed by an assumed volume for each oxide, which the added thickness mostly repeats.", "note": "This is one small glass. Its step scatters from glass to glass by 0.6 to 1.2 V, depending on the layer, so only the mean of many is a prediction. A state's shares are as the DFT code divides it among the atoms, and another division would give other shares.", "zero_of_the_shifts": "The blank only adds HfO₂ to HfO₂, which should shift nothing, yet its vacuum step lies 0.26 ± 0.05 V from that of the stack with no layer, for an unknown cause. So the zero of these shifts is unsure by about that much, and those from the blank were mostly more negative than the measured ones.", "threshold_shift_of_all_cells_V": {"mean": -0.368, "standard_error": 0.099, "cells": 125, "mean_from_the_stack_with_no_layer": -0.098}, "r2SCAN": {"vacuum_step_hafnia_less_silica_eV": -1.794, "slab_gap_eV": 2.794, "highest_filled_state_shares": {"O": 0.95, "Si": 0.01, "Hf": 0.0, "Nb": 0.0, "P": 0.04}, "lowest_empty_state_shares": {"O": 0.33, "Si": 0.0, "Hf": 0.04, "Nb": 0.63, "P": 0.0}, "threshold_shift_V": 1.027, "largest_force_left_eV_per_angstrom": 0.113, "dopants": {"Nb": {"effective_coordination_number": 5.15, "oxygen_bond_angstrom": 1.951, "share_of_its_oxygens_on_Si": 0.1, "share_of_its_oxygens_on_Hf": 0.71}, "P": {"effective_coordination_number": 3.88, "oxygen_bond_angstrom": 1.54, "share_of_its_oxygens_on_Si": 0.12, "share_of_its_oxygens_on_Hf": 0.5}}, "Si_O_Si_bridges": 45, "oxygens_on_one_Si": 6, "O_O_bonds": 0}, "structure_from_the_learned_potentials": {"cell_angstrom": [10.5, 10.5, 30.0], "elements": "O Si Si O O Si Si O O Si O O O O O O Si Si O O O O O Si O O O O O Si O O Si Si Si O O O O O Si O Si O O Si O Si O O O O O O Si Si Si O Si O Si O O O O O Si Si Si O O O O O Hf O O O O O Hf O Hf O Hf O O O O Hf O O O O O Hf O Hf Hf O Hf O O Hf Hf O O O O Hf O O Hf O O Hf Hf O Hf Hf O Hf Hf O O O Hf O O O O Hf O Hf O O Hf Hf O O O O O O O O Nb O O P P Nb P O O O O P O O O O O O O O O Nb O O Nb O", "tags": "1000100101101101111100110000111110100111001011001001100111001011001001112222122121212212112222211222212112121122122112121111112121122112221111111111111111111111111111111111", "positions_angstrom": [[1.039, 3.89, 10.611], [0.858, 0.258, 6.53], [0.683, 7.931, 6.182], [0.767, 7.976, 7.813], [7.601, 2.094, 12.849], [5.648, 7.048, 6.437], [1.409, 3.101, 6.595], [3.496, 4.139, 9.458], [6.904, 7.275, 5.385], [2.01, 1.504, 11.738], [8.687, 1.664, 10.328], [8.52, 2.298, 8.058], [0.585, 1.022, 17.512], [7.836, 10.21, 14.232], [2.857, 6.079, 7.902], [0.696, 1.187, 10.889], [0.141, 6.857, 12.634], [7.962, 0.499, 12.837], [9.443, 0.101, 12.27], [2.08, 8.861, 9.973], [10.346, 3.455, 6.337], [1.143, 9.414, 5.648], [4.329, 1.407, 13.74], [9.775, 0.498, 10.722], [4.306, 6.373, 5.781], [8.108, 4.556, 6.836], [7.948, 8.412, 7.469], [8.141, 2.042, 5.585], [7.062, 10.277, 11.712], [7.551, 2.449, 9.361], [7.997, 4.514, 11.349], [2.369, 6.318, 10.41], [5.288, 6.728, 11.251], [8.178, 8.204, 5.849], [6.004, 0.178, 10.592], [1.36, 10.481, 8.053], [1.685, 6.778, 5.654], [2.922, 1.995, 10.494], [6.147, 9.536, 9.425], [1.385, 7.848, 12.264], [8.206, 0.493, 6.138], [6.148, 6.028, 7.585], [8.225, 3.6, 12.707], [6.993, 0.261, 7.233], [0.846, 5.397, 12.869], [2.517, 7.773, 11.11], [1.627, 2.932, 8.182], [8.802, 3.104, 6.661], [10.031, 9.709, 9.717], [5.395, 8.51, 7.166], [6.852, 3.969, 9.087], [6.234, 1.594, 9.814], [4.892, 6.268, 9.748], [9.749, 0.4, 6.652], [2.838, 5.842, 6.308], [2.211, 3.201, 9.667], [8.18, 6.068, 10.818], [6.899, 7.038, 11.208], [6.639, 9.308, 7.902], [1.596, 1.596, 5.962], [0.751, 3.913, 12.235], [2.412, 4.269, 6.022], [4.107, 7.85, 11.545], [4.651, 0.202, 11.502], [9.667, 7.594, 5.659], [8.064, 9.692, 5.143], [3.432, 5.72, 9.352], [0.899, 9.18, 8.904], [7.376, 5.182, 8.153], [8.308, 6.033, 9.187], [9.815, 3.368, 12.733], [9.549, 6.688, 11.423], [4.645, 6.623, 23.045], [4.315, 8.373, 24.856], [3.166, 10.123, 24.43], [7.124, 4.873, 24.81], [0.79, 1.266, 21.112], [9.568, 8.376, 24.853], [7.166, 10.127, 22.85], [4.008, 5.939, 16.754], [0.503, 1.373, 23.324], [0.544, 6.622, 19.355], [5.759, 4.872, 23.332], [6.062, 8.384, 21.182], [3.169, 3.123, 24.428], [1.872, 4.879, 24.806], [3.132, 4.895, 20.441], [7.172, 6.617, 22.848], [2.024, 9.432, 16.808], [7.382, 10.267, 20.744], [4.642, 3.123, 23.037], [4.641, 10.126, 23.046], [9.894, 6.627, 23.04], [1.87, 1.373, 24.796], [9.567, 4.879, 24.857], [2.196, 10.093, 20.704], [0.715, 9.847, 19.386], [8.422, 6.624, 24.433], [5.757, 1.376, 23.335], [9.565, 1.369, 24.852], [8.421, 3.124, 24.438], [6.044, 10.142, 19.218], [1.917, 3.127, 22.844], [4.761, 1.294, 19.038], [6.612, 6.857, 17.091], [7.173, 3.124, 22.852], [6.047, 1.341, 21.218], [9.893, 3.127, 23.048], [3.239, 1.683, 20.369], [10.16, 1.19, 19.384], [9.887, 10.124, 23.035], [7.126, 8.373, 24.802], [2.094, 3.267, 20.775], [1.917, 10.12, 22.843], [1.921, 6.623, 22.844], [7.132, 3.144, 20.6], [7.216, 6.568, 20.722], [4.312, 1.378, 24.856], [4.78, 8.492, 19.56], [3.169, 6.622, 24.431], [3.333, 8.304, 21.051], [3.63, 2.308, 15.464], [2.145, 6.601, 20.713], [2.504, 4.045, 15.848], [0.709, 4.954, 21.219], [6.129, 4.903, 21.213], [0.508, 4.878, 23.329], [5.123, 3.624, 15.063], [1.874, 8.375, 24.8], [5.987, 6.869, 19.093], [8.587, 8.411, 21.19], [8.42, 10.123, 24.432], [7.123, 1.378, 24.811], [8.994, 8.853, 15.027], [3.508, 10.034, 19.175], [4.314, 4.869, 24.851], [0.507, 8.377, 23.325], [5.755, 8.375, 23.332], [7.34, 4.987, 17.253], [5.874, 2.901, 19.158], [8.584, 4.868, 20.731], [8.833, 9.94, 19.186], [8.638, 6.888, 19.177], [0.746, 8.308, 21.228], [9.837, 7.499, 13.884], [9.799, 4.886, 17.538], [3.094, 7.815, 17.05], [4.218, 1.626, 17.168], [2.52, 0.202, 12.558], [2.999, 5.477, 15.645], [1.138, 0.175, 16.37], [5.676, 5.11, 14.131], [4.058, 0.078, 12.99], [7.477, 4.516, 13.807], [0.548, 3.218, 19.407], [1.972, 1.04, 15.449], [6.132, 6.548, 15.174], [8.514, 3.963, 17.296], [8.59, 2.973, 16.225], [8.046, 8.055, 16.532], [8.533, 3.315, 18.777], [4.357, 9.378, 13.773], [2.954, 7.367, 18.801], [1.944, 6.63, 15.887], [3.625, 5.659, 14.278], [8.538, 1.494, 20.621], [5.222, 5.503, 12.314], [10.002, 4.93, 19.492], [4.881, 8.304, 17.255], [10.461, 10.01, 15.642], [9.812, 8.344, 19.803], [1.801, 2.766, 12.779]]}, "structure_after_r2SCAN": {"cell_angstrom": [10.5, 10.5, 30.0], "elements": "O Si Si O O Si Si O O Si O O O O O O Si Si O O O O O Si O O O O O Si O O Si Si Si O O O O O Si O Si O O Si O Si O O O O O O Si Si Si O Si O Si O O O O O Si Si Si O O O O O Hf O O O O O Hf O Hf O Hf O O O O Hf O O O O O Hf O Hf Hf O Hf O O Hf Hf O O O O Hf O O Hf O O Hf Hf O Hf Hf O Hf Hf O O O Hf O O O O Hf O Hf O O Hf Hf O O O O O O O O Nb O O P P Nb P O O O O P O O O O O O O O O Nb O O Nb O", "tags": "1000100101101101111100110000111110100111001011001001100111001011001001112222122121212212112222211222212112121122122112121111112121122112221111111111111111111111111111111111", "positions_angstrom": [[1.098, 3.914, 10.593], [0.858, 0.258, 6.53], [0.683, 7.931, 6.182], [0.767, 7.976, 7.813], [7.673, 2.129, 12.836], [5.648, 7.048, 6.437], [1.409, 3.101, 6.595], [3.538, 4.149, 9.441], [6.904, 7.275, 5.385], [2.068, 1.543, 11.736], [8.729, 1.683, 10.332], [8.52, 2.298, 8.058], [0.701, 1.217, 17.409], [7.896, 10.27, 14.248], [2.857, 6.079, 7.902], [0.733, 1.207, 10.933], [0.185, 6.893, 12.619], [8.005, 0.53, 12.835], [9.476, 0.106, 12.272], [2.103, 8.857, 9.954], [10.346, 3.455, 6.337], [1.143, 9.414, 5.648], [4.457, 1.451, 13.718], [9.817, 0.518, 10.728], [4.306, 6.373, 5.781], [8.108, 4.556, 6.836], [7.948, 8.412, 7.469], [8.141, 2.042, 5.585], [7.092, 10.295, 11.733], [7.575, 2.46, 9.37], [8.115, 4.497, 11.284], [2.414, 6.32, 10.421], [5.323, 6.742, 11.198], [8.178, 8.204, 5.849], [6.035, 0.174, 10.601], [1.36, 10.481, 8.053], [1.685, 6.778, 5.654], [2.957, 1.99, 10.459], [6.18, 9.529, 9.44], [1.434, 7.874, 12.253], [8.206, 0.493, 6.138], [6.148, 6.028, 7.585], [8.338, 3.609, 12.658], [6.993, 0.261, 7.233], [0.882, 5.431, 12.86], [2.561, 7.787, 11.093], [1.627, 2.932, 8.182], [8.802, 3.104, 6.661], [10.055, 9.718, 9.738], [5.395, 8.51, 7.166], [6.852, 3.969, 9.087], [6.271, 1.593, 9.836], [4.91, 6.315, 9.698], [9.749, 0.4, 6.652], [2.838, 5.842, 6.308], [2.254, 3.209, 9.642], [8.238, 6.071, 10.792], [6.942, 7.017, 11.198], [6.639, 9.308, 7.902], [1.596, 1.596, 5.962], [0.832, 3.95, 12.216], [2.412, 4.269, 6.022], [4.153, 7.863, 11.537], [4.682, 0.184, 11.511], [9.667, 7.594, 5.659], [8.064, 9.692, 5.143], [3.456, 5.731, 9.338], [0.899, 9.18, 8.904], [7.376, 5.182, 8.153], [8.331, 6.036, 9.164], [9.918, 3.348, 12.707], [9.59, 6.715, 11.411], [4.988, 6.914, 22.975], [4.658, 8.663, 24.786], [3.51, 10.414, 24.36], [7.467, 5.164, 24.739], [1.118, 1.578, 21.067], [9.911, 8.667, 24.783], [7.51, 10.417, 22.78], [4.412, 6.223, 16.703], [0.846, 1.664, 23.253], [0.901, 6.91, 19.265], [6.103, 5.163, 23.261], [6.395, 8.67, 21.099], [3.513, 3.414, 24.357], [2.215, 5.169, 24.736], [3.442, 5.165, 20.37], [7.516, 6.908, 22.778], [2.205, 9.677, 16.782], [7.708, 10.538, 20.656], [4.986, 3.414, 22.967], [4.984, 10.417, 22.975], [10.237, 6.918, 22.97], [2.213, 1.664, 24.726], [9.91, 5.169, 24.786], [2.558, 10.411, 20.642], [1.062, 10.155, 19.366], [8.766, 6.914, 24.363], [6.101, 1.666, 23.264], [9.908, 1.66, 24.781], [8.764, 3.415, 24.368], [6.377, 10.423, 19.134], [2.26, 3.418, 22.773], [5.081, 1.56, 18.961], [6.656, 7.019, 16.89], [7.516, 3.415, 22.782], [6.37, 1.617, 21.144], [10.236, 3.418, 22.978], [3.54, 1.96, 20.284], [10.481, 1.466, 19.331], [10.23, 10.414, 22.965], [7.469, 8.664, 24.732], [2.374, 3.551, 20.686], [2.26, 10.411, 22.772], [2.265, 6.914, 22.773], [7.422, 3.433, 20.516], [7.526, 6.84, 20.647], [4.655, 1.669, 24.785], [5.12, 8.772, 19.466], [3.512, 6.913, 24.361], [3.674, 8.593, 20.968], [3.835, 2.454, 15.425], [2.484, 6.881, 20.633], [2.854, 4.238, 16.042], [1.024, 5.246, 21.138], [6.433, 5.193, 21.133], [0.851, 5.168, 23.258], [5.309, 3.737, 14.955], [2.217, 8.666, 24.73], [6.325, 7.162, 18.985], [8.924, 8.707, 21.149], [8.764, 10.413, 24.362], [7.466, 1.668, 24.74], [9.135, 8.965, 14.994], [3.84, 10.309, 19.098], [4.657, 5.16, 24.78], [0.85, 8.668, 23.255], [6.098, 8.665, 23.261], [7.599, 5.271, 17.109], [6.159, 3.185, 19.074], [8.911, 5.127, 20.76], [9.174, 10.186, 19.134], [9.031, 7.08, 19.23], [1.08, 8.576, 21.166], [9.904, 7.55, 13.876], [10.075, 5.218, 17.474], [3.345, 8.109, 16.983], [4.477, 1.799, 17.096], [2.578, 0.266, 12.591], [3.311, 5.656, 15.714], [1.282, 0.368, 16.286], [5.84, 5.215, 13.992], [4.112, 0.122, 13.008], [7.628, 4.584, 13.724], [0.828, 3.492, 19.326], [2.116, 1.247, 15.383], [6.343, 6.715, 14.92], [8.8, 4.295, 17.231], [8.913, 3.24, 16.228], [8.162, 8.194, 16.479], [8.77, 3.741, 18.748], [4.368, 9.424, 13.811], [3.282, 7.645, 18.73], [2.234, 6.774, 16.007], [3.798, 5.79, 14.295], [8.84, 1.784, 20.5], [5.237, 5.468, 12.209], [10.266, 5.252, 19.448], [5.123, 8.629, 17.136], [10.634, 10.136, 15.571], [10.163, 8.616, 19.778], [1.916, 2.834, 12.756]]}, "run_times": ["melt and quench of 2 cells with the learned potential PET-MAD, 64 runs (172 atoms): 2,159 to 6,848 s each on 4 vCPUs (AMD EPYC, Intel Xeon).", "r²SCAN relaxation, 127 runs (172 atoms): 137 to 785 s each on 16 vCPUs (AMD EPYC, Intel Xeon).", "HSE06 single point, 4 runs (172 atoms): 536 to 922 s each on 16 vCPUs (AMD EPYC, Intel Xeon)."]}